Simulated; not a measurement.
{"formula": "Y2CuAuO4", "space_group": "P-6m2", "property": "refractive index and optical absorption", "method": {"name": "r²SCAN by independent particles, moved to HSE06's gap, without excitons, local fields, phonons or spin–orbit coupling", "program": "dft", "known_error": "In our tests on 54 crystals with direct gaps over 1.2 eV, it missed the refractive index measured below the gap by 3% on average, while Abbe numbers were about a quarter too high, and absorption near the edge was often only half the measured."}, "notes": ["If p, d or f levels of Au form a band edge, spin–orbit coupling mixes them, which can shrink the spread between polarisations.", "The onsets share the error of HSE06's gap. In our tests on 80 compounds of Cu or Ag, HSE06 missed the measured gap by 0.35 eV on average, and was usually too narrow.", "The remaining notes are on the crystal's structure and ground state.", "r²SCAN binds monovalent Cu in oxides too weakly against divalent Cu and the metal, by about 0.1 eV for each Cu atom in our test against measurement. So it makes Cu₂O unstable against CuO and Cu, though the real one is stable.", "r²SCAN puts Cu's and Ag's filled d levels too high, so such a compound's gap is typically 0.8 to 1.5 eV too narrow, and can close."], "caution": "Some of these results are doubtful; see the notes after them.", "values": {"refractive_index_at_long_wavelengths": 2.15, "electronic_permittivity": 4.61, "refractive_index_at_589_nm": 2.24, "refractive_index_at_589_nm_by_polarisation": {"across c": 2.3, "along c": 2.12}, "birefringence_at_long_wavelengths": 0.131, "birefringence_at_589_nm": 0.18, "abbe_number": 16, "onset_of_direct_absorption_at_1_per_μm_eV": 3.78, "onset_above_band_gap_eV": 0.09, "onset_of_direct_absorption_at_10_per_μm_eV": 4.02, "direct_absorption_at_589_nm_per_μm": 0, "efficiency_of_an_ideal_solar_cell_0.5_μm_thick_by_direct_absorption_percent": 0.3}, "structure": {"cell": {"a": 3.545, "c": 11.691}, "sites": [["Y", "2g", 0, 0, 0.2421], ["Cu", "1c", "1/3", "2/3", 0], ["Au", "1f", "2/3", "1/3", 0.5], ["O", "2h", "1/3", "2/3", 0.1546], ["O", "2i", "2/3", "1/3", 0.3272]], "relaxed_in": "r²SCAN", "starting_structure": "a calculated one from the Open Quantum Materials Database"}, "ground_state": {"method": "r²SCAN", "program": "dft", "energy_above_hull_meV_per_atom": 95, "magnetic_order": "none"}, "notes_on_the_results": {"notes": ["Every transition is moved up by 0.85 eV, which makes the least direct gap 3.78 eV, as in HSE06. The band gap in HSE06 is 3.69 eV, and without phonons nothing is absorbed between the two.", "The transition across r²SCAN's least direct gap, at M, is allowed: its Kane energy 2|p|²/m is 1.69 eV, as a mean over polarisations (2.5 across c and 0.00 along c).", "Some polarisation reaches 1 per μm at 3.78 eV, and at 3.95 eV all of them do, a spread of 0.17 eV. By axis, it is first reached at 3.78 eV across c and 3.95 eV along c.", "Up to 11 eV, the mean ε₂, smoothed, has peaks of 7.2 at 4.7 eV, 5.0 at 7.4 eV and 4.5 at 8.9 eV.", "Spin–orbit coupling, which is left out, narrows the least direct gap by 0.24 eV, and may move the onsets by as much."]}, "run_times": {"this_property": ["HSE06 single point with band energies (8 atoms, 98 k-points, bands at 4 k-points): 33 s on 16 vCPUs (AMD EPYC).", "r²SCAN single point with independent-particle optics, 2 runs (8 atoms, 192 k-points): 13 s (1 k-point for the optics, 24 empty bands) and 4.0 min (37 empty bands) on 4 vCPUs (AMD EPYC).", "Together these used 26 vCPU-minutes."]}}